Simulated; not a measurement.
{"formula": "BaY2MnS5", "space_group": "I4/mcm", "property": "magnetocrystalline anisotropy and orbital moments", "method": {"name": "r²SCAN with spin–orbit coupling, in the projected form, by second variation", "program": "dft", "known_error": "On insulators with first-row d³ or high-spin d⁵ ions in our tests, it missed the measured anisotropy by up to 0.35 meV per magnetic atom. On eight of those in the DFT code, second variation missed by up to 0.13 meV, which was half of that crystal's measured value, and gave the wrong sign for one with a tiny anisotropy. r²SCAN has no unique form for spins that can tilt. On 60 random magnets with small cells, in the DFT code but with older PAW data and coarser k-meshes, the spin–orbit part in its multicollinear form, which we trust less, differed from the projected form's by a median of 21%, and had the other sign for 6. In the projected form, second variation came within 10% of self-consistent runs for 56 of the 58 of those that had both."}, "notes": ["The anisotropy is for 0 K, and includes the dipolar energy. We haven't tested the orbital moments against measurements.", "An element's sites are numbered as they come in the structure.", "The remaining notes are on the crystal's structure and ground state.", "r²SCAN can choose the wrong magnetic order, or give one to a crystal that really has none."], "caution": "Some of these results are doubtful; see the notes after them.", "structure": {"cell": {"a": 7.721, "c": 13.65}, "sites": [["Ba", "4a", 0, 0, 0.25], ["Y", "8h", 0.1621, 0.6621, 0], ["Mn", "4b", 0, 0.5, 0.25], ["S", "4c", 0, 0, 0], ["S", "16l", 0.1508, 0.6508, 0.3706]], "relaxed_in": "r²SCAN", "starting_structure": "a guess, made by putting other elements into another crystal's structure, and relaxing or resizing it with learned potentials"}, "values": {"anisotropy_constant_MJ_per_m3": 0.023, "anisotropy_energy_meV_per_magnetic_atom": 0.03, "easy_axis": "c", "direction_is_clear_of_the_known_error": false, "orbital_moments_μB": {"spins along c": {"Mn": 0.006}, "spins along a": {"Mn": 0.007}}}, "ground_state": {"method": "r²SCAN", "program": "dft", "energy_above_hull_meV_per_atom": 78, "magnetic_order": "antiferromagnetic"}, "notes_on_the_results": {"notes": ["In the calculated order, spins are opposed in all of the Mn–Mn pairs at 5.46 Å and in all at 6.82 Å. The real crystal's pattern can be another.", "Spin–orbit coupling is added to the collinear state by second variation. In r²SCAN the spin moments within atomic spheres are Mn ±3.99, S2 ±0.03 μB. Without spin–orbit coupling, and on a rough k-mesh, the gap is about 1.6 eV.", "The easy axis comes out as c. Spins at right angles to it, along a, cost 0.0297 meV per magnetic atom more, so K = 0.0234 MJ/m³, to within about 0.0097 from the k-points and their smearing. K is less than semilocal functionals usually miss by in an insulator, so which direction is easier isn't settled.", "In meV per magnetic atom, the energy along a less that along c is made of +0.0184 from spin–orbit coupling in second variation and +0.0113 from the dipolar fields between the atoms (without a sample's shape). Half the change in each element's spin–orbit energy is Ba +0.0010, Y +0.0124, Mn +0.0168, S −0.0114. That splits what two elements cause together equally between them, and would add up to the first part if second order were exact.", "Orbital moments are means over a site's atoms, projected on orthogonalised (Löwdin) atomic orbitals, in second variation, and positive where parallel to the atom's spin.", "The dipolar part is summed over the spin density of the run without spin–orbit coupling. It leaves out each atom's field on itself, taking an atom to be all the points that lie nearest to it. With touching spheres as the atoms, it would be +0.0018 meV per magnetic atom, in place of +0.0113.", "In its projected form, r²SCAN sees the spin density only along the direction that is being tested, so a tilt of the spins away from that direction has no exchange field.", "The finest k-mesh has 216 points, with a smearing of 0.05 eV. The directions are compared by their free energies at that smearing. The PAW data and the cutoff, of 528 eV, are the defaults of the DFT code.", "The remaining notes are on the crystal's structure and ground state.", "Without a U, the gap in r²SCAN of a compound with moments on an open d shell can be several times too narrow."]}, "run_times": {"this_property": ["r²SCAN single point (18 atoms, 3×3×3 k-mesh, spin-polarised): 55 s on 4 vCPUs (Intel Xeon).", "NumPy and SciPy, dipolar sum over the spin density: 50 s on 4 vCPUs (Intel Xeon).", "r²SCAN single point with force-theorem magnetic anisotropy, continued from the converged state (18 atoms, 3×3×3 k-mesh, 6×6×6 k-mesh for the non-self-consistent bands, spin-polarised): 5.8 min on 4 vCPUs (Intel Xeon).", "Together these used 30 vCPU-minutes."]}}